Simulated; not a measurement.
{"formula": "Cr2MnFeAl2", "space_group": "P4mm", "property": "magnetic moments under pressure", "method": {"name": "r²SCAN, from cells of slightly less and more volume with the shape and atoms relaxed, at 0 K", "program": "dft", "known_error": "In our tests of r²SCAN on three strongly magnetic metals, the net moment's fall with pressure was within 12% of the measured one in two of them, but three times too small in YFe₂, and in 29 crystals whose d ln m/d ln V was 1 or more, another meta-GGA found no magnetic order in half, and typically differed by a factor of two in the rest."}, "notes": ["r²SCAN can give V, Cr or Mn moments that are too large, or that the real metal lacks, and may then make it far too soft. In one test, on ten metals in which a third or more of the atoms were of those elements and had at least 1 μB, three bulk moduli were 24 to 43% below the measured ones, and the rest within 18%.", "The remaining notes are on the crystal's structure and ground state.", "r²SCAN puts the magnetic metals Cr, Fe and Co too low in energy beside many of their compounds, so one that has been made can seem unstable, most of all where that element is among its competing phases.", "r²SCAN can give a metal moments that are too large, or that the real one lacks, and can choose the wrong order.", "r²SCAN's large moments on Cr made several metals' volumes over 5% too large in our tests."], "caution": "The crystal's structure or ground state is in some doubt; see the notes after the results.", "values": {"log_moment_slope_with_log_volume": 1.2, "hydrostatic_bulk_modulus_GPa": 96.6}, "structure": {"cell": {"a": 2.963, "c": 9.344}, "sites": [["Cr", "1a", 0, 0, 0], ["Cr", "1a", 0, 0, 0.3427], ["Mn", "1b", 0.5, 0.5, 0.5209], ["Fe", "1b", 0.5, 0.5, 0.8491], ["Al", "1a", 0, 0, 0.6993], ["Al", "1b", 0.5, 0.5, 0.1687]], "relaxed_in": "r²SCAN", "starting_structure": "a calculated one, made by putting other elements into a structure from the Materials Project or the Crystallography Open Database and relaxing it with the learned potential PET-OMat"}, "ground_state": {"method": "r²SCAN", "program": "dft", "energy_above_hull_meV_per_atom": 133, "magnetic_order": "antiferromagnetic"}, "notes_on_the_results": {"notes": ["With 2% less and more volume (steps of 0.02 in ln V), and the shape and atoms relaxed, in the same magnetic order, the pressure changes by +2.01 and −1.85 GPa, which is a bulk modulus of 96.6 GPa. Each 1% of volume changes a by 0.46% and c by 0.08%.", "The integral of the spin density's size, which is 2.18 μB per atom, changes by −2.45% when squeezed and by +2.36% when stretched, so d ln m/d ln V is 1.20.", "The remaining notes are on the crystal's structure and ground state.", "In its magnetic order, a distortion strains the crystal by up to 0.9%, which is averaged out in the structure that is given."]}, "run_times": {"this_property": ["r²SCAN relaxation in a fixed cell, 8 runs (12 atoms, 576 k-points, spin-polarised): from 21 s (2 steps) to 64 s (4 steps) on 16 vCPUs (AMD EPYC), summing to 5.1 min."]}}